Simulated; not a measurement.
{"formula": "RhPd12Ag3", "space_group": "P4/mmm", "property": "electric field gradients and quadrupole couplings", "method": {"name": "r²SCAN", "program": "our DFT code", "known_error": "In our tests on 74 crystals, none a known magnet or with a U, 83 quadrupole couplings lay typically 10% from the measured ones, but small ones can be far off, and in four salts with nearly degenerate d orbitals Fe's Mössbauer splittings were mostly 1.6 to 3 times too large."}, "notes": ["The gradients are for atoms at rest. Vzz is the tensor's principal value of largest size. A coupling is the size of eQVzz/h, for the isotope's tabulated quadrupole moment Q (Stone, IAEA, INDC(NDS)-0833, 2021). A site's number counts its element's sites in the structure's order.", "The gradients are those of the magnetic state, whose order, uneven filling of the orbitals or slight distortion can give a site a gradient or an asymmetry that the structure's symmetry forbids. Where it makes a site's atoms differ, the largest is given. An NQR line leaves out the hyperfine field of that order, which would split it.", "The remaining notes are on the crystal's structure and ground state.", "r²SCAN can give a metal moments that are too large, or that the real one lacks, and can choose the wrong order."], "caution": "Some of these results are doubtful; see the notes after them.", "values": {"sites": {"Rh": {"Vzz_1e21_V_per_m2": -1.38, "asymmetry": 0.0}, "Pd1": {"Vzz_1e21_V_per_m2": -1.94, "asymmetry": 0.0, "Vzz_axis": "along c", "isotope": "105Pd", "quadrupole_coupling_size_MHz": 30.9, "highest_NQR_line_MHz": 9.27}, "Pd2": {"Vzz_1e21_V_per_m2": 2.45, "asymmetry": 0.0, "Vzz_axis": "along c", "isotope": "105Pd", "quadrupole_coupling_size_MHz": 39.1, "highest_NQR_line_MHz": 11.7}, "Pd3": {"Vzz_1e21_V_per_m2": 1.95, "asymmetry": 0.0, "Vzz_axis": "along c", "isotope": "105Pd", "quadrupole_coupling_size_MHz": 31.0, "highest_NQR_line_MHz": 9.31}, "Pd4": {"Vzz_1e21_V_per_m2": -0.47, "asymmetry": 0.56, "Vzz_axis": "at right angles to c", "isotope": "105Pd", "quadrupole_coupling_size_MHz": 7.58, "highest_NQR_line_MHz": 2.16}, "Pd5": {"Vzz_1e21_V_per_m2": 2.03, "asymmetry": 0.43, "Vzz_axis": "at right angles to c", "isotope": "105Pd", "quadrupole_coupling_size_MHz": 32.4, "highest_NQR_line_MHz": 9.4}, "Ag1": {"Vzz_1e21_V_per_m2": 0.12, "asymmetry": 0.0}, "Ag2": {"Vzz_1e21_V_per_m2": 0.58, "asymmetry": 0.0}}}, "structure": {"cell": {"a": 3.937, "c": 15.781}, "sites": [["Rh", "1a", 0, 0, 0], ["Pd", "1c", 0.5, 0.5, 0], ["Pd", "1d", 0.5, 0.5, 0.5], ["Pd", "2h", 0.5, 0.5, 0.2475], ["Pd", "4i", 0, 0.5, 0.1207], ["Pd", "4i", 0, 0.5, 0.3739], ["Ag", "1b", 0, 0, 0.5], ["Ag", "2g", 0, 0, 0.248]], "relaxed_in": "r²SCAN", "starting_structure": "a calculated one from the Alexandria database"}, "ground_state": {"method": "r²SCAN", "program": "our DFT code", "energy_above_hull_meV_per_atom": 27, "magnetic_order": "ferromagnetic"}, "notes_on_the_results": {"notes": ["At Pd4, a coarser mesh of k-points changes the gradient by 14%.", "By Löwdin's projections, Pd2's d orbitals hold 9.38 electrons, and dxy + dx²−y² − (dxz + dyz)/2 − dz² is +0.07, with z along the axis of Vzz; Pd3's d orbitals hold 9.37 electrons, and dxy + dx²−y² − (dxz + dyz)/2 − dz² is +0.07, with z along the axis of Vzz; Pd5's d orbitals hold 9.37 electrons, and dxy + dx²−y² − (dxz + dyz)/2 − dz² is +0.07, with z along the axis of Vzz. These counts move charge from anions to cations, so they compare only between sites with like neighbours, and to about 0.03 electron. A positive imbalance makes Vzz more positive, but uneven p orbitals, which aren't counted, often outweigh it.", "The gradient at Pd1, Pd2, Pd3, Pd4 and Pd5 is what is left of large parts that cancel. In our repeats of gradients over 0.3 × 10²¹ V/m² that passed our other checks, our DFT code's and VASP's sizes differed by over a quarter at 3 of 36 sites of Pd and 12 of 55 of Pt.", "At Rh, Ag1 and Ag2, a coarser mesh of k-points may change the gradient by up to a quarter, or by 0.04 × 10²¹ V/m² where it is small.", "The remaining notes are on the crystal's structure and ground state.", "The ground state leaves out spin–orbit coupling, which is strong on Rh, and can change or remove the moments, and with them the order and any gap."]}, "run_times": {"this_property": ["Our DFT code, r²SCAN single point with electric field gradients, 2 runs (16 atoms, spin-polarised): 37 s (768 k-points) and 80 s (392 k-points) on 16 vCPUs.", "Our DFT code, r²SCAN single point (16 atoms, 1,152 k-points, spin-polarised): 70 s on 16 vCPUs (AMD EPYC).", "Together these used 50 vCPU-minutes."]}}